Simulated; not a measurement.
{"formula": "C3H6AgClN4", "space_group": "Pnma", "property": "band gap", "method": {"name": "HSE06, without phonons or spin–orbit coupling, but for the values that name the coupling", "program": "dft", "known_error": "In our tests on 80 compounds of Cu or Ag, HSE06 missed the measured gap by 0.35 eV on average, and was usually too narrow."}, "notes": ["HSE06's band edges were sought on its k-mesh, at points where the ground state's bands lie at or near their edges, and where its own levels pointed to a narrower gap. So a place that symmetry doesn't fix is usually taken from those bands, and is only rough.", "Coordinates of k are in the reciprocal axes of the conventional cell."], "structure": {"cell": {"a": 6.886, "b": 6.206, "c": 15.028}, "sites": [["Ag", "4c", 0.0083, 0.25, 0.1577], ["C", "4c", 0.0241, 0.25, 0.0195], ["C", "4c", 0.1691, 0.25, 0.5289], ["C", "4c", 0.2639, 0.25, 0.8119], ["N", "4c", 0.1317, 0.25, 0.8869], ["N", "4c", 0.1887, 0.25, 0.9716], ["N", "4c", 0.378, 0.25, 0.5422], ["N", "4c", 0.4453, 0.25, 0.6246], ["H", "4c", 0.1415, 0.25, 0.4576], ["H", "4c", 0.1772, 0.25, 0.7517], ["H", "8d", 0.1087, 0.1054, 0.5593], ["H", "8d", 0.1471, 0.6045, 0.3149], ["Cl", "4c", 0.4265, 0.25, 0.1886]], "relaxed_in": "r²SCAN+rVV10", "starting_structure": "a measured one from the Crystallography Open Database"}, "values": {"band_gap_eV": 3.66, "gap_type": "indirect", "valence_top_at": "near k = (0.3, 0.46, 0)", "conduction_bottom_at": "near k = (0, 0.33, 0)", "least_direct_gap_eV": 3.73, "least_direct_gap_at": "near k = (0, 0.4, 0)", "band_gap_with_spin_orbit_eV": 3.64}, "ground_state": {"method": "r²SCAN+rVV10", "program": "dft", "energy_above_hull_meV_per_atom": 354, "band_gap_eV": 2.58, "magnetic_order": "none"}, "notes_on_the_results": {"notes": ["The gap with spin–orbit coupling is HSE06's, less the 0.02 eV that the coupling takes from the gap in r²SCAN on this structure."]}, "run_times": {"this_property": ["HSE06 single point with band energies (60 atoms, 18 k-points, bands at 8 k-points): 33 s on 32 vCPUs (AMD EPYC).", "r²SCAN single point (60 atoms, 18 k-points): 22 s on 4 vCPUs (AMD EPYC).", "r²SCAN single point (60 atoms, 60 k-points): 10 s on 16 vCPUs (AMD EPYC).", "r²SCAN single point with band energies, 3 runs (60 atoms, 18 k-points): from 13 s (bands at 10 k-points) to 16 s (bands at 37 k-points) on 16 vCPUs (AMD EPYC), summing to 44 s.", "r²SCAN+SOC single point with band energies (60 atoms, 18 k-points, with a search for the band edges over many further k-points): 29 s on 16 vCPUs (AMD EPYC).", "Together these used 41 vCPU-minutes.", "Of these, the runs added for a study of the band edges with spin–orbit coupling (methods run: r²SCAN, r²SCAN+SOC) used 24 vCPU-minutes.", "A calculation may also rest on runs that weren't added for it."]}}